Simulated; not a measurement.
{"formula": "CaCuZn", "space_group": "Pnma", "property": "plasma frequency and Fermi velocity", "method": {"name": "r²SCAN", "program": "The DFT code and BoltzTraP2 26.3.1", "known_error": "In our tests on 28 metals, its plasma frequencies missed the measured ones by 13% in the median and were mostly too high, most of all in the magnets Fe and FeSn, at 1.7 and 2.6 times the measured."}, "notes": ["BoltzTraP2 interpolated the bands from 2715 irreducible k-points. The sums over the Fermi surface are at 300 K, without spin–orbit coupling. The plasma frequency is Drude's, unscreened. All electrons are taken to have one mean free path λ, which isn't calculated. Correlations that make electrons heavier are left out."], "values": {"plasma_frequency_eV": 4.89, "rms_fermi_velocity_1e5_m_per_s": 5.88, "resistivity_times_mean_free_path_1e-16_ohm_m2": 13.0, "lowest_plasma_frequency_eV": 4.17, "highest_plasma_frequency_eV": 5.97, "resistivity_times_mean_free_path_along_best_axis_1e-16_ohm_m2": 9.01, "resistivity_times_mean_free_path_along_worst_axis_1e-16_ohm_m2": 17.8}, "structure": {"cell": {"a": 7.204, "b": 4.413, "c": 7.311}, "sites": [["Ca", "4c", 0.0075, 0.25, 0.1953], ["Cu", "4c", 0.3143, 0.25, 0.9108], ["Zn", "4c", 0.1786, 0.25, 0.5845]], "relaxed_in": "r²SCAN", "starting_structure": "a calculated one from the Open Quantum Materials Database"}, "ground_state": {"method": "r²SCAN", "program": "dft", "energy_above_hull_meV_per_atom": 10, "magnetic_order": "none"}, "notes_on_the_results": {"notes": ["The plasma frequency is 5.97 eV along b, 4.32 along a and 4.17 along c, with a root mean square of 4.89. On their own k-mesh, these sums have 0.51 states per eV and atom at the Fermi level.", "The resistivity times λ is 9.01 × 10⁻¹⁶ Ω m² along b, 15.5 along a and 17.8 along c, with a harmonic mean of 13.0."]}, "run_times": {"this_property": ["r²SCAN single point with band energies, 11 runs (12 atoms, 192 k-points): from 14 s (bands at 69 k-points) to 45 s (bands at 905 k-points) on 16 vCPUs (AMD EPYC), summing to 4.4 min.", "BoltzTraP2, band interpolation and Boltzmann transport, 5 runs (12 atoms, 8 bands): from 3 s (69 irreducible k-points) to 50 s (2,715 irreducible k-points) on 4 vCPUs (AMD EPYC), summing to 73 s.", "Together these used 75 vCPU-minutes."]}}